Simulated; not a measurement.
{"formula": "Ba3CeZrS6", "space_group": "R-3c", "property": "electric field gradients and quadrupole couplings", "method": {"name": "r²SCAN+rVV10", "program": "dft", "known_error": "In our tests on 74 crystals, none a known magnet or with a U, 83 quadrupole couplings lay typically 10% from the measured ones, but small ones can be far off, and in four salts with nearly degenerate d orbitals Fe's Mössbauer splittings were mostly 1.6 to 3 times too large."}, "notes": ["The gradients are for atoms at rest. Vzz is the tensor's principal value of largest size. A coupling is the size of eQVzz/h, for the isotope's tabulated quadrupole moment Q (Stone, IAEA, INDC(NDS)-0833, 2021).", "Spin–orbit coupling is left out, which can move the gradients at and beside Ce. In our tests it moved some heavy elements' by next to nothing, and Bi's in Bi₂Se₃ by over half.", "The remaining notes are on the crystal's structure and ground state.", "r²SCAN leaves the 4f electron of trivalent Ce at the Fermi level, which can make an insulator a metal. A partly filled 4f shell has several states in r²SCAN, and a calculation can end in one that is up to 0.1 eV per atom above the lowest.", "Beside the open 4f shell of trivalent Ce, Eu or Yb, the gap in r²SCAN+rVV10 usually opens at the 4f levels, and was 4 to 8 times too narrow in our tests on five oxides.", "r²SCAN+rVV10 can choose the wrong magnetic order, or give one to a crystal that really has none."], "caution": "Some of these results are doubtful; see the notes after them.", "values": {"sites": {"Ba": {"Vzz_1e21_V_per_m2": 4.64, "asymmetry": 0.82, "isotope": "137Ba", "quadrupole_coupling_size_MHz": 26.5, "highest_NQR_line_MHz": 14.6}, "Ce": {"Vzz_1e21_V_per_m2": null}, "Zr": {"Vzz_1e21_V_per_m2": -7.28, "asymmetry": 0.0, "isotope": "91Zr", "quadrupole_coupling_size_MHz": 31.0, "highest_NQR_line_MHz": 9.29}, "S": {"Vzz_1e21_V_per_m2": -1.21, "asymmetry": 0.3, "isotope": "33S", "quadrupole_coupling_size_MHz": 2.03, "highest_NQR_line_MHz": 1.03}}}, "structure": {"cell": {"a": 12.179, "c": 13.916}, "sites": [["Ba", "18e", 0.373, 0, 0.25], ["Ce", "6a", 0, 0, 0.25], ["Zr", "6b", 0, 0, 0], ["S", "36f", 0.0258, 0.1841, 0.3894]], "relaxed_in": "r²SCAN+rVV10", "starting_structure": "a guess, made by putting other elements into another crystal's structure, and relaxing or resizing it with learned potentials"}, "ground_state": {"method": "r²SCAN+rVV10", "program": "dft", "energy_above_hull_meV_per_atom": 0, "magnetic_order": "antiferromagnetic"}, "notes_on_the_results": {"notes": ["In 10²¹ V/m², Vzz comes out as −17.6 (asymmetry 0.00) at Ce. That isn't given as a value, since the f shell may be partly filled, and this calculation can't be relied on for which of its orbitals are filled.", "By Löwdin's projections, S's p orbital along the axis of Vzz holds 1.58 electrons, and the two across it 1.59 each on average. These counts move charge from anions to cations, so they compare only between sites with like neighbours, and to about 0.03 electron. In our tests an imbalance of under 0.2 electron followed the gradient poorly.", "The gradients are those of the magnetic state, whose order, uneven filling of the orbitals or slight distortion can give a site a gradient or an asymmetry that the structure's symmetry forbids. Where it makes a site's atoms differ, the largest is given. Vzz runs from −1.21 to −1.14 at S. An NQR line leaves out the hyperfine field of that order, which would split it.", "Where the asymmetry is near 1, Vzz's sign and axis say little."]}, "run_times": {"this_property": ["r²SCAN+rVV10 single point with electric field gradients (44 atoms, 40 k-points, spin-polarised): 16 min on 16 vCPUs (Intel Xeon).", "r²SCAN+rVV10 single point (44 atoms, 40 k-points, spin-polarised): 21 min on 16 vCPUs (Intel Xeon).", "Together these used 9.9 vCPU-hours."]}}